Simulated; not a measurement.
{"formula": "CaSi(PO4)2", "space_group": "C2/m", "property": "electric field gradients and quadrupole couplings", "method": {"name": "r²SCAN", "program": "dft", "known_error": "In our tests on 74 crystals, 83 quadrupole couplings of various elements lay typically 10% from the measured ones, and within 25% four times in five, though small ones can be far off."}, "notes": ["The gradients are for atoms at rest. Vzz is the tensor's principal value of largest size. A coupling is the size of eQVzz/h, for the isotope's tabulated quadrupole moment Q (Stone, IAEA, INDC(NDS)-0833, 2021). A site's number counts its element's sites in the structure's order.", "The remaining notes are on the crystal's structure and ground state.", "The gap in r²SCAN is typically 20 to 30% too narrow, by our tests."], "values": {"sites": {"Ca": {"Vzz_1e21_V_per_m2": -3.52, "asymmetry": 0.69, "isotope": "43Ca", "quadrupole_coupling_size_MHz": 3.48, "highest_NQR_line_MHz": 0.707}, "Si": {"Vzz_1e21_V_per_m2": -2.34, "asymmetry": 0.23}, "P": {"Vzz_1e21_V_per_m2": -3.17, "asymmetry": 0.06}, "O1": {"Vzz_1e21_V_per_m2": 12.6, "asymmetry": 0.36, "Vzz_axis": "at 14° to its shortest bond (to P)", "isotope": "17O", "quadrupole_coupling_size_MHz": 7.81, "highest_NQR_line_MHz": 2.29}, "O2": {"Vzz_1e21_V_per_m2": 7.69, "asymmetry": 0.25, "Vzz_axis": "towards a neighbouring P", "isotope": "17O", "quadrupole_coupling_size_MHz": 4.76, "highest_NQR_line_MHz": 1.41}, "O3": {"Vzz_1e21_V_per_m2": 11.1, "asymmetry": 0.44, "Vzz_axis": "at 15° to its shortest bond (to P)", "isotope": "17O", "quadrupole_coupling_size_MHz": 6.88, "highest_NQR_line_MHz": 1.99}}}, "structure": {"cell": {"a": 7.652, "b": 4.995, "c": 6.903, "beta": 93.08}, "sites": [["Ca", "2a", 0, 0, 0], ["Si", "2c", 0, 0, 0.5], ["P", "4i", 0.3628, 0, 0.7119], ["O", "4i", 0.2223, 0, 0.5475], ["O", "4i", 0.3015, 0, 0.9148], ["O", "8j", 0.0217, 0.2465, 0.313]], "relaxed_in": "r²SCAN", "starting_structure": "a calculated one from the Open Quantum Materials Database"}, "ground_state": {"method": "r²SCAN", "program": "dft", "energy_above_hull_meV_per_atom": 17, "magnetic_order": "none"}, "notes_on_the_results": {"notes": ["By Löwdin's projections, O1's p orbital along the axis of Vzz holds 1.52 electrons, and the two across it 1.82 each on average; O2's p orbital along the axis of Vzz holds 1.57 electrons, and the two across it 1.76 each on average; O3's p orbital along the axis of Vzz holds 1.52 electrons, and the two across it 1.80 each on average. These counts move charge from anions to cations, so they compare only between sites with like neighbours, and to about 0.03 electron. In our tests such counts followed large changes of a gradient, but not always those of about 10%."]}, "run_times": {"this_property": ["r²SCAN single point with electric field gradients (12 atoms, 288 k-points): 10 s on 4 vCPUs (AMD EPYC).", "r²SCAN single point (12 atoms, 288 k-points): 14 s on 4 vCPUs (AMD EPYC).", "Together these used 96 vCPU-seconds."]}}